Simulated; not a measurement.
{"formula": "CsIn7S9", "space_group": "Pmmn", "property": "refractive index and optical absorption", "method": {"name": "r²SCAN+rVV10 by independent particles, moved to HSE06's gap, without excitons, local fields, phonons or spin–orbit coupling", "program": "dft", "known_error": "In our tests on 54 crystals with direct gaps over 1.2 eV, it missed the refractive index measured below the gap by 3% on average, while Abbe numbers were about a quarter too high, and absorption near the edge was often only half the measured."}, "notes": ["The onsets share the error of HSE06's gap. In our tests on 150 semiconductors to which it gave 1 to 4 eV, HSE06 missed the measured gap by 0.3 eV on average, and was up to about 1 eV too narrow in ionic ones.", "Coordinates of k are in the reciprocal axes of the conventional cell.", "The remaining notes are on the crystal's structure and ground state.", "The gap in r²SCAN+rVV10 is typically 20 to 30% too narrow, by our tests."], "values": {"refractive_index_at_long_wavelengths": 2.48, "electronic_permittivity": 6.17, "refractive_index_at_589_nm": 2.67, "refractive_index_at_589_nm_by_polarisation": {"along a": 2.59, "along b": 2.58, "along c": 2.84}, "birefringence_at_long_wavelengths": 0.163, "birefringence_at_589_nm": 0.262, "abbe_number": null, "onset_of_direct_absorption_at_1_per_μm_eV": 2.67, "onset_above_band_gap_eV": 0.19, "onset_of_direct_absorption_at_10_per_μm_eV": 3.45, "direct_absorption_at_589_nm_per_μm": 0, "efficiency_of_an_ideal_solar_cell_0.5_μm_thick_by_direct_absorption_percent": 8.6}, "structure": {"origin_choice": 2, "cell": {"a": 3.924, "b": 24.737, "c": 9.008}, "sites": [["Cs", "2a", 0.25, 0.25, 0.121], ["In", "2b", 0.25, 0.75, 0.3461], ["In", "4e", 0.25, 0.0994, 0.4441], ["In", "4e", 0.25, 0.1185, 0.7453], ["In", "4e", 0.25, 0.5364, 0.8409], ["S", "2a", 0.25, 0.25, 0.4958], ["S", "4e", 0.25, 0.0061, 0.3301], ["S", "4e", 0.25, 0.0593, 0.9696], ["S", "4e", 0.25, 0.6324, 0.7115], ["S", "4e", 0.25, 0.6758, 0.1592]], "relaxed_in": "r²SCAN+rVV10", "starting_structure": "a calculated one from the Materials Cloud three-dimensional crystals database, as copied in the data set Massive Atomic Diversity"}, "ground_state": {"method": "r²SCAN+rVV10", "program": "dft", "energy_above_hull_meV_per_atom": 0, "magnetic_order": "none"}, "notes_on_the_results": {"notes": ["Every transition is moved up by 0.47 eV, which makes the least direct gap 2.55 eV, as in HSE06. The band gap in HSE06 is 2.48 eV, and without phonons nothing is absorbed between the two.", "The transition across r²SCAN+rVV10's least direct gap, at a point near k = (0, 0, 0.33), is weak: its Kane energy 2|p|²/m is 0.07 eV, as a mean over polarisations (0.00 along a, 0.21 along b and 0.00 along c). That is summed over the 2 transitions within about 0.03 eV of the lowest. The first transition at that point whose mean Kane energy is 1 eV or more lies 0.75 eV higher.", "Some polarisation reaches 1 per μm at 2.64 eV, and at 3.19 eV all of them do, a spread of 0.55 eV. By axis, it is first reached at 3.19 eV along a, 2.89 eV along b and 2.64 eV along c.", "Up to 10 eV, the mean ε₂, smoothed by 0.1 eV, has a peak of 9.0 at 5.5 eV.", "The mean index rises by 0.1981 from 656 to 486 nm, for an Abbe number of 8.4, which doesn't count, since the crystal absorbs at or near those wavelengths.", "Sunlight (AM1.5G) offers 6.4 mA/cm² above the band gap of 2.48 eV, of which a film 500 nm thick on a mirror, with no reflection at its front, absorbs 4.3 by direct transitions. With only the radiative loss of a perfect absorber with that gap, a film's efficiency would be 8.6%."]}, "run_times": {"this_property": ["HSE06 single point with band energies (34 atoms, 15 k-points, bands at 7 k-points): 38 s on 32 vCPUs (AMD EPYC).", "r²SCAN+rVV10 single point with independent-particle optics (34 atoms, 24 k-points, 12-point k-mesh for the optics, 312 bands, k·p interpolation between the k-points): 55 s on 16 vCPUs (AMD EPYC).", "r²SCAN+rVV10 single point with independent-particle optics (34 atoms, 24 k-points, 1 k-point for the optics, 60 empty bands): 32 s on 16 vCPUs (AMD EPYC).", "Together these used 43 vCPU-minutes."]}}